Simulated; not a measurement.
{"formula": "LaCu3Ge", "space_group": "Cmcm", "property": "relaxed structure and formation energy", "method": {"name": "r²SCAN", "program": "dft", "known_error": "On alloys and other crystals with few anions or none in our tests, it missed measured formation enthalpies by 0.05 eV per atom and volumes by 1.5% on average. Its competing phases and elements may have used any of our builds. Put on one zero, their energies agreed within 0.13 meV per atom in nine of ten, but about one magnetic run in fifty ended in another state."}, "notes": ["A learned potential took the relaxation's first steps, and DFT finished it. No distortion of lower symmetry was looked for, except any that an order of spins or orbitals brings, so the crystal may be unstable against one.", "The hull is built from a list of measured and predicted phases of these elements, in the same method. Most of those were relaxed by a learned potential and then loosely by DFT, which in a few left the potential's cell as it was.", "In our tests the cohesive energies of 22 transition metals missed by 0.4 eV per atom on average, and a compound carries its elements' errors in proportion.", "The states at the Fermi level are averaged over about 0.1 eV.", "A label such as Cu1 counts that element's sites, in the structure's order.", "The formation energy is relative to double hcp La, fcc Cu and diamond Ge.", "Our list of phases has no other structure of this formula, so none was compared."], "structure": {"cell": {"a": 6.181, "b": 9.638, "c": 5.936}, "sites": [["La", "4c", 0, 0.2322, 0.25], ["Cu", "4c", 0, 0.9011, 0.25], ["Cu", "8e", 0.2847, 0, 0], ["Ge", "4c", 0, 0.649, 0.25]], "relaxed_in": "r²SCAN", "before_relaxation": {"source": "a calculated one from the Alexandria database", "space_group": "Cmcm", "cell": {"a": 6.245, "b": 9.77, "c": 5.917}, "sites": [["La", "4c", 0, 0.2313, 0.25], ["Cu", "4c", 0, 0.9022, 0.25], ["Cu", "8e", 0.2871, 0, 0], ["Ge", "4c", 0, 0.6519, 0.25]]}}, "values": {"formation_energy_eV_per_atom": -0.35, "energy_above_hull_meV_per_atom": 96, "cohesive_energy_eV_per_atom": 4.25, "band_gap_eV": 0.0, "states_at_fermi_level_per_eV_per_atom": 0.43, "unenhanced_sommerfeld_coefficient_mJ_per_K2_per_mol_of_atoms": 1.01, "density_g_per_cm3": 7.56, "volume_Å3_per_atom": 17.68, "magnetic_order": "none", "dimensions_of_bonding": 3, "is_polar": false, "nearest_neighbours_Å": {"Cu–Ge": 2.43, "La–Ge": 3.18}, "neighbours": {"La": "4 Ge (2 at 3.18 and 2 at 3.19 Å) and 13 Cu at 3.19 to 3.49 Å", "Cu1": "1 Ge at 2.43 Å, 4 Cu at 2.49 Å and 5 La (1 at 3.19, 2 at 3.23 and 2 at 3.49 Å)", "Cu2": "2 Ge at 2.46 Å, 5 Cu (2 at 2.49, 1 at 2.66 and 2 at 2.97 Å) and 4 La (2 at 3.21 and 2 at 3.26 Å)", "Ge": "5 Cu (1 at 2.43 and 4 at 2.46 Å) and 4 La (2 at 3.18 and 2 at 3.19 Å)"}, "lowest_mixture_of_other_formulas": [{"formula": "LaCuGe", "space_group": "P6_3/mmc", "share_of_atoms": 0.6, "formation_energy_eV_per_atom": -0.743, "structure_is_by_analogy": true}, {"formula": "Cu", "share_of_atoms": 0.4}], "energy_above_that_mixture_meV_per_atom": 96}, "notes_on_the_results": {"notes": ["No lower state came from starting with parallel or opposed spins."]}, "run_times": {"relaxation_and_ground_state": ["The learned potential PET-MAD, first guess at the structure, which DFT may not use (10 atoms): 14 s on 4 vCPUs (AMD EPYC).", "r²SCAN single point, 9 runs (10 atoms): from 12 s (60 k-points, spin-polarised) to 26 s (180 k-points, spin-polarised, light settings) on 4 vCPUs (AMD EPYC), summing to 2.6 min.", "r²SCAN single point, 4 runs (20 atoms, spin-polarised, light settings): from 14 s (90 k-points) to 27 s (96 k-points) on 16 vCPUs (AMD EPYC), summing to 78 s.", "r²SCAN relaxation (10 atoms, 240 k-points, 7 steps): 15 s on 16 vCPUs (AMD EPYC).", "r²SCAN single point with band energies (10 atoms, 240 k-points, bands at 231 k-points): 15 s on 16 vCPUs (AMD EPYC).", "Together these used 40 vCPU-minutes."]}}